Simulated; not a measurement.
{"formula": "VTc2O8", "space_group": "C2/m", "property": "effective masses", "method": {"name": "r²SCAN+rVV10 without spin–orbit coupling or phonons, as the bare bands' conductivity masses, averaged over each edge's carriers at 300 K", "program": "The DFT code and BoltzTraP2 26.3.1", "known_error": "We have no test on magnets, whose masses depend strongly on the functional."}, "notes": ["The layers lie in the ab plane.", "A carrier's mass is the harmonic mean over directions.", "The distance to the next band is the least at one k-point, among the states within 0.1 eV of the edge.", "The moments are held in their order, which a real crystal may have lost at 300 K. Another order, even of nearly the same energy, can halve or double a heavy mass.", "The remaining notes are on the crystal's structure and ground state.", "Without a U, the gap in r²SCAN+rVV10 of a compound with moments on an open d shell can be several times too narrow.", "r²SCAN+rVV10 can choose the wrong magnetic order, or give one to a crystal that really has none."], "caution": "Some of these results are doubtful; see the notes after them.", "values": {"electron_mass_mₑ": 1.1, "electron_masses_by_direction_mₑ": {"at 3° from the normal to the bc plane": 0.63, "along b": 0.94, "at 3° from c": 22}, "electron_mass_within_layers_mₑ": 0.76, "electron_density_of_states_mass_mₑ": 2.0, "effective_density_of_conduction_states_at_300_K_per_cm3": 7.1e+19, "distance_to_the_next_conduction_band_of_its_spin_eV": 0.08, "hole_mass_mₑ": 1.1, "hole_masses_by_direction_mₑ": {"along b": 0.39, "at 14° from a": 6.8, "at 14° from the normal to the ab plane": 37}, "hole_mass_within_layers_mₑ": 0.74, "hole_density_of_states_mass_mₑ": 4.1, "effective_density_of_valence_states_at_300_K_per_cm3": 2.1e+20, "distance_to_the_next_valence_band_of_its_spin_eV": 0.34}, "structure": {"cell": {"a": 9.691, "b": 5.607, "c": 5.876, "beta": 90.17}, "sites": [["V", "2a", 0, 0, 0], ["Tc", "4i", 0.3367, 0, 0.2902], ["O", "4i", 0.1735, 0, 0.1649], ["O", "4i", 0.325, 0, 0.5785], ["O", "8j", 0.0758, 0.2466, 0.8006]], "relaxed_in": "r²SCAN+rVV10", "starting_structure": "a calculated one from the Alexandria database"}, "ground_state": {"method": "r²SCAN+rVV10", "program": "dft", "energy_above_hull_meV_per_atom": 76, "magnetic_order": "antiferromagnetic"}, "notes_on_the_results": {"notes": ["The gap of these bands, 0.13 eV, is well under HSE06's, 0.78, but HSE06 can overstate the gaps of such compounds, so either may be the nearer.", "The real crystal may be a metal, without these band edges.", "The magnetic cell is twice as large as the crystal's primitive cell. That folds the bands, so the next band can be the same one, brought from another wavevector.", "The remaining notes are on the crystal's structure and ground state.", "The crystal's relaxation began in space group P-3m1 with 11 atoms in the primitive cell, and didn't keep that symmetry.", "A non-collinear magnetic order, of which none was calculated, is likely to be lower."]}, "run_times": {"this_property": ["r²SCAN+rVV10 single point with band energies, 7 runs (22 atoms, 144 k-points, spin-polarised): from 19 s (bands at 1 k-point) to 2.0 min (bands at 320 k-points) on 16 vCPUs, summing to 6.0 min.", "BoltzTraP2, band interpolation and Boltzmann transport (22 atoms, 12 bands, 832 irreducible k-points): 39 s on 4 vCPUs (AMD EPYC).", "Together these used 98 vCPU-minutes."]}}